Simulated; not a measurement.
{"formula": "Co3(C4O4)2(OH)2", "space_group": "C2/m", "property": "band gap and magnetic moments under pressure", "method": {"name": "r²SCAN, from cells of slightly less and more volume with the shape and atoms relaxed, at 0 K", "program": "dft", "known_error": "In our tests of r²SCAN on nine mostly stiff crystals without moments, the gap's dE/d ln V was on average 1.0 eV from the measured one and its dE/dP 7 meV per GPa, though a soft crystal's error per GPa can be many times that, and those tests say nothing of a magnet's slopes."}, "notes": ["The remaining notes are on the crystal's structure and ground state.", "r²SCAN can choose the wrong magnetic order, or give one to a crystal that really has none."], "caution": "Some of these results are doubtful; see the notes after them.", "structure": {"cell": {"a": 9.583, "b": 12.597, "c": 5.425, "beta": 90.31}, "sites": [["Co", "2a", 0, 0, 0], ["Co", "4h", 0, 0.1232, 0.5], ["H", "4i", 0.2022, 0, 0.3413], ["C", "8j", 0.1914, 0.2428, 0.1611], ["C", "8j", 0.195, 0.1884, 0.9217], ["O", "4i", 0.1022, 0, 0.3265], ["O", "8j", 0.1212, 0.2375, 0.3527], ["O", "8j", 0.1284, 0.1127, 0.8239]], "relaxed_in": "r²SCAN", "starting_structure": "a measured one from the Crystallography Open Database"}, "values": {"gap_slope_with_pressure_meV_per_GPa": 8.8, "gap_slope_with_log_volume_eV": -0.34, "least_direct_gap_slope_with_log_volume_eV": 0.06, "log_moment_slope_with_log_volume": 0.0, "hydrostatic_bulk_modulus_GPa": 39.1}, "ground_state": {"method": "r²SCAN", "program": "dft", "energy_above_hull_meV_per_atom": 296, "band_gap_eV": 1.07, "magnetic_order": "ferromagnetic", "kind_of_order_is_decided_in_this_method": false}, "notes_on_the_results": {"notes": ["With 2% less and more volume (steps of 0.02 in ln V), and the shape and atoms relaxed, in the same magnetic order, the pressure changes by +0.77 and −0.79 GPa, which is a bulk modulus of 39.1 GPa. Each 1% of volume changes a by 0.93%, b by −0.15% and c by 0.22%, and the angles too.", "The r²SCAN gap changes by +7 meV when squeezed and by −6 meV when stretched, so dE/d ln V is −0.34 eV and dE/dP is 8.8 meV per GPa.", "The least direct gap changes by −2 meV when squeezed and by 0 meV when stretched, so its dE/d ln V is 0.06 eV and its dE/dP is −1.6 meV per GPa. The two sides differ, so that slope is rough.", "The integral of the spin density's size, which is 0.40 μB per atom, changes by +0.01% when squeezed and by −0.01% when stretched, so d ln m/d ln V is 0.00. The net moment doesn't change.", "Its elastic constants didn't settle whether the structure is mechanically stable, and these results are for it with its symmetry kept.", "A slope of under 1 eV in the volume is within the method's error, so even its sign is unsure.", "The remaining notes are on the crystal's structure and ground state.", "The magnetic order is undecided, since the lowest states are too close to rank with confidence.", "The gap depends on the order: in r²SCAN and on the same k-points, another state, with opposed spins and no net moment, has a gap that is 0.11 eV wider.", "Without a U, the gap in r²SCAN of a compound with moments on an open d shell can be several times too narrow."]}, "run_times": {"this_property": ["r²SCAN relaxation in a fixed cell, 9 runs (23 atoms, 120 k-points, spin-polarised): from 29 s (3 steps) to 66 s (6 steps) on 16 vCPUs (AMD EPYC), summing to 7.5 min.", "r²SCAN single point with band energies, 3 runs (23 atoms, 120 k-points, bands at 50 k-points, spin-polarised): 20 to 26 s each on 16 vCPUs (AMD EPYC), summing to 67 s.", "Together these used 2.3 vCPU-hours."]}}